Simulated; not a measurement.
{"property": "how strain changes a hop's barrier", "host": "hcp Ru", "formula": "Ru", "defect": "Cr on a site of Ru paired with a vacancy of Ru", "symbol": "Cr_Ru–v_Ru", "method": "Plane-wave PAW DFT, in a supercell of 96 sites with 4×4×4 k-points, Methfessel–Paxton smearing of 0.2 eV and the defect's own symmetry, at 0 K and without vibrations, dispersion or spin–orbit coupling. The starts are the lowest form and the highest saddle of the lowest path for long-range travel that a search with elastic bands had found in r²SCAN, without strain and with an older build. That path keeps the vacancy within 3.8 Å of the guest. PBEsol relaxed the atoms to 0.005 eV/Å without strain, and to 0.01 at each strain of the series. The saddle, to twice those forces, came from a minimum-mode search on 2×2×2 k-points that tested its curvature and order once but not its ends, and was mostly followed by relaxations across that mode and our own Newton steps along it. r²SCAN and RPBE each moved the atoms again, without strain. Each method has its own lattice and elastic constants, and its cutoff's middle is 390 eV in PBEsol, 570 eV in r²SCAN and 390 eV in RPBE. Each relaxed cell was searched for lower electronic states of that symmetry. A strained one starts from the unstrained structure and magnetic order, so another form may come lower under strain. Dipoles come from the stress less the perfect supercell's, averaged over the defect's own symmetry.", "known_error": "This kind missed its check against measurements. The main methods missed five measured migration volumes, all small and four of them in metals, by 93% of their mean size on average, and one in its sign. PBEsol came within 15% on average of ten activation volumes of diffusion in Cu, Ag, Au and Al, but those are mostly the vacancy's formation. Five interstitials' anisotropies at rest in bcc metals came within 4% on average, though four were measured only as one range. No compound or saddle's anisotropy was checked. The k-mesh suits the barrier and the migration volume, in which its error mostly cancels, but is coarse for each state's own relaxation volume and dipole. ", "definitions": "Strain and stress are positive in tension. The conventional cell's a lies along x and its b in the plane of x and y, and tensors are listed as xx, yy, zz, yz, xz and xy. The elastic dipole is minus the formation energy's slope in the strain, with the atoms' chemical potentials fixed. The relaxation volume is that energy's slope in the pressure, where 1 Å³ is 6.24 meV/GPa. It's the crystal's change of volume at a fixed number of sites. An atom's listed neighbours are only its nearest, and may leave out bonds that are over about a tenth longer. So these volumes and the series leave out the new site that a vacancy's atom may take elsewhere, which its formation volume and enthalpy would include. The barrier is the saddle's energy over the lowest form's, which needn't lie beside it, and leaves out the defect's formation. The migration dipole is the saddle's less the mean over the lowest form's orientations, and a positive migration volume means that pressure raises the barrier. Under biaxial strain the crystal is a film on the named plane with a free face, and under uniaxial stress a bar along the named direction with free sides, both by linear elasticity. Slopes are for the printed orientation under each equivalent plane or direction. The series takes at each sign the one that lowers the energy most, as if the defect could turn, and does so for the form and the saddle separately, so it gives the easiest copy of this hop, which needn't be enough for long-range travel. The barrier's slopes hold only while a strain splits the lowest form's orientations by less than kT.", "notes": ["In this host the slopes under biaxial strain or uniaxial stress may depend on the k-mesh. In three of eight repeats on a finer k-mesh in non-cubic metals, a single defect's slope under biaxial strain or uniaxial stress moved by 12 to 17%, while its volume held.", "Another form lay within 0.15 eV of the lowest, and could fall below it under strain."], "host_crystal": {"space_group": "P6_3/mmc", "a_b_c_Å": {"PBEsol": [2.691, 2.691, 4.247], "r²SCAN": [2.704, 2.704, 4.262], "RPBE": [2.734, 2.734, 4.312]}, "volume_per_atom_Å3": {"PBEsol": 13.32, "r²SCAN": 13.49, "RPBE": 13.96}, "bulk_modulus_GPa": {"PBEsol": 347, "r²SCAN": 338, "RPBE": 296}, "elastic_constants_in_PBEsol_GPa": {"C11": 630, "C12": 203, "C13": 189, "C33": 711, "C44": 209, "C66": 214}}, "lowest_form": {"structure_in_PBEsol": {"point_group_within_0.04_Å": "m", "in_words": "One Cr has 12 Ru at 2.60 to 2.68 Å, and lies on a site of Ru, which in the perfect crystal has 12 neighbours at a mean 2.66 Å. A site of Ru, which in the perfect crystal has 12 neighbours at a mean 2.66 Å, is empty, with 12 Ru at 2.60 to 2.69 Å from its middle.", "nearest_atoms_Å": ["Cr -1.34 -0.78 -1.06", "Ru 1.33 -0.74 -1.05", "Ru 0.03 1.52 -1.05", "Ru -0.01 -1.54 1.04", "Ru -0.01 -1.54 -3.15", "Ru -1.34 0.76 1.04", "Ru -1.34 0.77 -3.15", "Ru 1.34 -0.74 3.17", "Ru 0.03 1.53 3.17", "Ru 2.66 1.53 -1.05", "Ru 2.66 1.53 3.17", "Ru -2.68 -1.55 1.04", "Ru -2.68 -1.54 -3.17", "Ru 2.68 -1.55 1.06", "Ru 0.00 3.10 1.06", "Ru 4.02 0.78 1.06", "Ru 2.68 3.10 1.06", "Ru -4.02 -0.77 -1.07", "Ru -2.68 -3.10 -1.07", "Ru -2.69 1.54 -1.06"]}, "change_in_the_cell's_moment_μB": {"PBEsol": 0.0, "r²SCAN": 0.5, "RPBE": 0.0}, "guest's_moment_μB": {"PBEsol": 0.0, "r²SCAN": 1.9, "RPBE": 0.0}, "Bader_charges_and_volumes_in_PBEsol": "Cr +0.73 e and 9.7 Å³", "elastic_dipole_eV": {"PBEsol": [-12.6, -12.6, -13.2, 0.0, 0.1, 0.0], "r²SCAN": [-10.5, -10.4, -10.7, 0.0, 0.1, 0.0], "RPBE": [-10.6, -10.6, -11.2, 0.0, 0.1, 0.0]}, "relaxation_volume_Å3": {"PBEsol": -5.9, "r²SCAN": -5.0, "RPBE": -5.8}}, "saddle": {"structure_in_PBEsol": {"point_group_within_0.04_Å": "1", "in_words": "One Cr has 1 Ru at 2.27 Å and 8 Ru at 2.48 to 2.67 Å, and lies 0.19 Å from a site of Ru, which in the perfect crystal has 12 neighbours at a mean 2.66 Å. One Ru lies between the sites, with 1 Cr at 2.27 Å and 3 Ru at 2.42 to 2.59 Å. A site of Ru, which in the perfect crystal has 12 neighbours at a mean 2.66 Å, is empty, with 10 Ru at 2.60 to 2.77 Å and 1 Cr at 2.80 Å from its middle. A site of Ru, which in the perfect crystal has 12 neighbours at a mean 2.66 Å, is empty, with 10 Ru at 2.55 to 2.81 Å and 1 Cr at 2.85 Å from its middle.", "nearest_atoms_Å": ["Cr -1.58 0.29 -0.86", "Ru 0.38 -0.06 0.25", "Ru -0.12 -2.18 -0.82", "Ru 1.30 1.90 1.43", "Ru -2.78 -0.51 -2.88", "Ru -1.42 1.81 -2.86", "Ru -0.06 -0.49 -2.79", "Ru -4.15 0.27 -0.76", "Ru -2.77 2.58 -0.76", "Ru 2.66 -0.49 1.40", "Ru -0.08 -2.02 3.48", "Ru 1.27 1.79 -2.87", "Ru -2.73 -0.49 1.33", "Ru -1.39 0.26 3.48", "Ru 1.25 0.26 3.47", "Ru 2.59 -0.49 -2.87", "Ru -2.77 -2.06 -0.75", "Ru -1.39 1.79 1.34", "Ru -0.06 2.56 -0.74", "Ru 1.26 -2.81 1.36"]}, "change_in_the_cell's_moment_μB": {"PBEsol": 0.0, "r²SCAN": 0.6, "RPBE": 0.0}, "guest's_moment_μB": {"PBEsol": 0.0, "r²SCAN": 1.5, "RPBE": 0.0}, "Bader_charges_and_volumes_in_PBEsol": "Cr +0.71 e and 9.4 Å³; Ru -0.04 e and 16.6 Å³", "elastic_dipole_eV": {"PBEsol": [-6.9, -8.8, -9.3, 3.3, 3.8, 3.4], "r²SCAN": [-5.3, -7.4, -7.0, 3.1, 3.6, 3.3], "RPBE": [-5.4, -7.1, -7.1, 2.9, 3.4, 3.0]}, "relaxation_volume_Å3": {"PBEsol": -3.8, "r²SCAN": -3.1, "RPBE": -3.5}}, "hop": {"largest_moves_between_its_ends": "Ru by (-1.3, -0.8, 2.1) Å", "barrier_eV": {"PBEsol": 2.06, "r²SCAN": 2.04, "RPBE": 1.85}, "migration_dipole_eV": {"PBEsol": [5.6, 3.8, 3.9, 3.3, 3.8, 3.4], "r²SCAN": [5.1, 3.0, 3.7, 3.1, 3.6, 3.3], "RPBE": [5.2, 3.5, 4.1, 2.9, 3.4, 3.0]}, "migration_volume_Å3": {"PBEsol": 2.1, "r²SCAN": 1.9, "RPBE": 2.3}, "slopes_of_the_barrier": {"meV_per_%_of_biaxial_strain": {"(0 0 1)": {"PBEsol": -73, "r²SCAN": -62, "RPBE": -66}}, "meV_per_%_of_strain_under_uniaxial_stress": {"[1 0 0]": {"PBEsol": -39, "r²SCAN": -36, "RPBE": -35}, "[1 1 0]": {"PBEsol": -59, "r²SCAN": -53, "RPBE": -51}, "[0 1 0]": {"PBEsol": 17, "r²SCAN": 20, "RPBE": 13}}}, "classical_rates_with_an_assumed_prefactor_of_1e13_per_s": {"at_400_°C": {"log10_of_hops_per_s": {"PBEsol": -2.4, "r²SCAN": -2.3, "RPBE": -0.8}, "factor_at_1_GPa_of_pressure": {"PBEsol": 0.8, "r²SCAN": 0.82, "RPBE": 0.78}, "range_of_the_methods_in_decades": 1.6}}}, "agreement_of_the_methods": "Each of the defect's volumes and slopes has 3 methods. Of the 7 that aren't close to zero, they agree on every sign, and their range is a median 15% of the largest size.", "series_in_PBEsol": {"hydrostatic_pressure": {"volume_change_%": [-1.5, 0.0, 1.5], "pressure_GPa": [5.41, 0.0, -5.01], "lowest_form": {"mean_distance_from_Cr_to_its_12_nearest_Ru_Å": [2.627, 2.641, 2.654], "mean_distance_from_an_empty_site_of_Ru_to_its_neighbours_Å": [2.622, 2.64, 2.658]}, "saddle": {"mean_distance_from_Cr_to_its_3_nearest_Ru_Å": [2.417, 2.425, 2.434], "mean_distance_from_an_empty_site_of_Ru_to_its_neighbours_less_any_that_has_left_its_site_Å": [2.667, 2.683, 2.7]}, "barrier_eV": [2.124, 2.056, 1.99]}, "biaxial_strain_on_(0 0 1)": {"strain_%": [-2.0, -1.0, 0.0, 1.0, 2.0], "stress_GPa": [-16.55, -7.79, 0.0, 6.87, 12.88], "volume_change_per_unit_strain": 1.47, "lowest_form": {"mean_distance_from_Cr_to_its_12_nearest_Ru_Å": [2.613, 2.627, 2.641, 2.654, 2.669], "mean_distance_from_an_empty_site_of_Ru_to_its_neighbours_Å": [2.61, 2.625, 2.64, 2.655, 2.67]}, "saddle": {"mean_distance_from_Cr_to_its_3_nearest_Ru_Å": [2.414, 2.42, 2.425, 2.43, 2.435], "mean_distance_from_an_empty_site_of_Ru_to_its_neighbours_less_any_that_has_left_its_site_Å": [2.652, 2.668, 2.683, 2.7, 2.716]}, "barrier_eV": [2.167, 2.123, 2.056, 1.98, 1.896]}, "uniaxial_stress_along_[1 0 0]_unless_another_is_named": {"strain_%": [-1.0, 0.0, 1.0], "stress_GPa": [-5.65, 0.0, 5.15], "volume_change_per_unit_strain": 0.54, "lowest_form": {"mean_distance_from_Cr_to_its_12_nearest_Ru_Å": [2.636, 2.641, 2.646], "mean_distance_from_an_empty_site_of_Ru_to_its_neighbours_Å": [2.634, 2.64, 2.645]}, "saddle": {"direction": ["[0 1 0]", null, "[1 1 0]"], "mean_distance_from_Cr_to_its_3_nearest_Ru_Å": [2.43, 2.425, 2.428], "mean_distance_from_an_empty_site_of_Ru_to_its_neighbours_less_any_that_has_left_its_site_Å": [2.676, 2.683, 2.688]}, "barrier_eV": [2.034, 2.056, 1.995]}}, "run_times": ["PBEsol relaxation and search for lower states of the perfect supercell, in the DFT code (96 atoms): 56 s on 32 vCPUs (AMD EPYC).", "PBEsol relaxation and search for lower states, in the DFT code (95 atoms): 451 s on 32 vCPUs (AMD EPYC).", "PBEsol relaxations and searches for lower states under strain of the perfect supercell, in the DFT code, 5 runs (96 atoms): 111 to 219 s each on 32 vCPUs (AMD EPYC).", "PBEsol relaxations and searches for lower states under strain, in the DFT code, 3 runs (95 atoms): 669 to 1,755 s each on 32 vCPUs (AMD EPYC, Intel Xeon).", "PBEsol saddle search, in the DFT code (95 atoms): 710 s on 32 vCPUs (AMD EPYC).", "PBEsol saddle search and search for lower states, in the DFT code (95 atoms): 574 s on 32 vCPUs (AMD EPYC).", "PBEsol saddle searches and searches for lower states under strain, in the DFT code, 3 runs (95 atoms): 1,459 to 6,337 s each on 32 vCPUs (AMD EPYC, Intel Xeon).", "r²SCAN relaxation and search for lower states of the perfect supercell, in the DFT code (96 atoms): 124 s on 32 vCPUs (AMD EPYC).", "r²SCAN relaxation and search for lower states, in the DFT code (95 atoms): 2,238 s on 32 vCPUs (Intel Xeon).", "r²SCAN saddle search and search for lower states, in the DFT code (95 atoms): 1,635 s on 32 vCPUs (Intel Xeon).", "RPBE relaxation and search for lower states of the perfect supercell, in the DFT code (96 atoms): 60 s on 32 vCPUs (AMD EPYC).", "RPBE relaxation and search for lower states, in the DFT code (95 atoms): 1,133 s on 32 vCPUs (Intel Xeon).", "RPBE saddle search and search for lower states, in the DFT code (95 atoms): 818 s on 32 vCPUs (Intel Xeon)."]}